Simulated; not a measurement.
{"material": "amorphous Zr₆₆Ni₃₄", "nominal_atomic_percent": {"Ni": 34.0, "Zr": 66.0}, "how_its_cells_were_made": "The learned potential PET-MAD-S 1.6 cooled 6 melts of about 100 atoms (starting temperature 1800 to 2000 K) at 14 to 16 K/ps, with its pressure corrected to DFT's, to 45% of their starting temperature, and then to 300 K in a few ps. VASP, in r²SCAN at one k-point, without spin, then relaxed each glass's atoms and volume at 0 K. So fast a quench leaves more disorder than a real glass has, and the composition may really crystallise or unmix.", "cells": 6, "density": {"method": "The volume that VASP's r²SCAN gave after the learned potential's quench.", "known_error": "Against 31 measured amorphous metals it was 3% high on average, and its root-mean-square error in a change was 9%.", "g_per_cm3": 7.13}, "resistivity": {"method": "Calculated by the Kubo–Greenwood formula, in r²SCAN without spin, by our plane-wave PAW DFT code, at 500 eV on a shifted 3×3×3 mesh. The formula's delta function is broadened to a half-width of 0.1 eV at 1/e of its height. The cells' conductivities are averaged over the axes and then over the cells. The structure is VASP's relaxed one, with no thermal motion, so the temperature enters only by the Fermi function. Spin–orbit coupling, localisation beyond the cell, and a real sample's impurities, voids and surfaces are left out.", "known_error": "It narrowly missed our bar on 93 measured amorphous metals with under 40% of Mn, Fe and Co. It was about 10% low on average, and the root-mean-square error of the logarithm was 26% (32% among films), against 53% for one constant. By a split made afterwards, the 71 that are based on transition metals give 21% against 28%, with 83% of clearly different pairs in the right order, where our bar is 85%. All ten that measure over 300 µΩ cm came out at 0.4 to 0.7 of that. Only one of the 93 held nitrogen, and none was a boride or phosphide of an early transition metal.", "numerical_tests": "In tests on other cells, a 4×4×4 mesh moved seven resistivities by −2 to +7%. In PBEsol, 200 atoms moved three glasses' by about 1%, and raised a better conductor's by 19%. Our own sum on VASP's matrix elements agreed within 3% in three cells, in r²SCAN and PBEsol.", "cautions": ["Some of these results are doubtful; see the notes after them."], "at_300_k_microohm_cm": 161.0, "its_standard_error_over_the_cells": 2.0, "by_cell_microohm_cm": {"1": 162.0, "2": 156.0, "3": 166.0, "4": 155.0, "5": 164.0, "6": 167.0}, "at_other_broadenings_microohm_cm": {"0.05 eV": 167.0, "0.2 eV": 157.0, "0.4 eV": 152.0}, "notes_on_the_results": {"cautions": ["In cell 6, the program found no broadening at which the conductivity is level at 300 K.", "Among the checked alloys that were calculated at 100 to 200 µΩ cm, one constant did as well as this method (22%), so a small difference from another such alloy may not be real."]}}, "thermal_conductivity": {"method": "The electrons' part is from the same Kubo–Greenwood sums, in r²SCAN without spin, by our plane-wave PAW DFT code. The vibrations' part is by the harmonic theory of Allen and Feldman, in r²SCAN without spin, by our plane-wave PAW DFT code. That relaxed the atoms of cells 1 and 2 again, and found the force constants by perturbation theory, at 500 eV and Γ with the levels smeared by 0.2 eV. They were interpolated to 4×4×4 wavevectors, and the theory's delta function was given a standard deviation of 0.47 meV. The structure is frozen at every temperature. Anharmonicity and the long free paths of sound waves are left out.", "known_error": "It failed our check on 17 totals from laboratories, with a root-mean-square error of the logarithm of 44%, against 42% for a guess from one resistivity for all. Without one paper's three Fe–Sn films, whose values are indirect, those are 27 and 39%. By a split made afterwards, the seven non-magnetic ones, all bulk glasses of Zr or Pd, give 9 and 15%, but are too few to judge by. The electrons' part has the resistivity's error. In five non-magnetic glasses the vibrations' part was 0.4 to 0.8 of what the measured total leaves after the Wiedemann–Franz law. Only room temperature was compared.", "cautions": ["Some of these results are doubtful; see the notes after them."], "total_at_300_k_w_per_m_k": 5.13, "electrons_part_at_300_k_w_per_m_k": 4.52, "their_lorenz_number_v2_per_k2": 2.43e-08, "vibrations_part_at_300_k_w_per_m_k": 0.61, "total_by_temperature_w_per_m_k": {"100 K": 2.01, "150 K": 2.83, "200 K": 3.6, "250 K": 4.37, "300 K": 5.13, "400 K": 6.67, "500 K": 8.21, "600 K": 9.79}, "notes_on_the_results": {"cautions": ["In cell 2, some interpolated modes away from Γ are imaginary, and are left out."]}}, "thermopower": {"method": "The same Kubo–Greenwood sums, in r²SCAN without spin, by our plane-wave PAW DFT code.", "known_error": "It isn't converged in the mesh or the broadening, and halving or doubling that flipped its sign in about a third of 270 alloys. In three papers' nine glasses, eight of them based on Ca or Ga, its sign was right, and its root-mean-square error was 4 µV/K, against 6 for guessing zero. It didn't follow their changes with composition.", "at_300_k_microvolt_per_k": 1.9, "its_standard_error_over_the_cells": 1.0, "at_other_broadenings_microvolt_per_k": {"0.05 eV": -0.4, "0.2 eV": 1.9}}, "density_of_states": {"method": "Our sums over the same levels, in r²SCAN without spin, by our plane-wave PAW DFT code, each broadened by exp(−x²/s²) with s = 0.15 eV, and counting both spins.", "known_error": "It wasn't checked against measurements. A measured Sommerfeld coefficient is larger than the bare one, by the electrons' coupling to vibrations and spins.", "at_the_fermi_level_per_ev_and_atom": 0.97, "bare_sommerfeld_coefficient_mj_per_k2_and_mole_of_atoms": 2.3, "by_depth_below_the_fermi_level_per_ev_and_atom": {"0.5 eV": 1.1, "1 eV": 1.04, "1.5 eV": 1.15, "2 eV": 1.87, "2.5 eV": 2.3, "3 eV": 1.81, "3.5 eV": 1.17, "4 eV": 0.46, "4.5 eV": 0.28, "5 eV": 0.18, "5.5 eV": 0.13, "6 eV": 0.09, "6.5 eV": 0.06, "7 eV": 0.01, "7.5 eV": 0.0, "8 eV": 0.0}}, "thermodynamics": {"method": "Our harmonic sums over the modes of cells 1 and 2, in r²SCAN without spin, by our plane-wave PAW DFT code, at constant volume and with no part for electrons or spins.", "known_error": "They weren't checked against measurements. They leave out anharmonicity, expansion, the glass transition and the configurational entropy.", "heat_capacity_j_per_g_k": {"100 K": 0.222, "150 K": 0.265, "200 K": 0.283, "250 K": 0.293, "300 K": 0.298, "400 K": 0.304, "500 K": 0.306, "600 K": 0.308}, "vibrational_entropy_at_300_k_j_per_k_and_mole_of_atoms": 38.0, "zero_point_energy_mev_per_atom": 25.9}, "run_times": ["r²SCAN ground state and Kubo–Greenwood sums in our DFT code, 6 runs (100 atoms): 343 to 433 s each on 16 vCPUs (AMD EPYC).", "r²SCAN relaxation, perturbation theory and Allen–Feldman sums in our DFT code, 2 runs (100 atoms): 3,602 to 4,235 s each on 16 vCPUs (AMD EPYC)."]}